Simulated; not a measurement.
{"formula": "SrMn4F12", "space_group": "Im-3m", "property": "orbital make-up of the electronic states", "method": {"name": "r²SCAN+U (U = 1.7 eV on Mn), with Löwdin's projections of the states", "program": "our DFT code", "known_error": "In our tests on eleven compounds of Cr to Ni, VASP's U, which acts on other orbitals than our DFT code's, gave the d states 1 to 9 points more of the valence edge, in one made the lowest empty state another band's, and moved the d states' centre up by up to 0.4 eV and the anion's p down by up to 0.6 in the five where those were compared, while another choice of orbitals often changes a share by 10 to 60% of itself."}, "notes": ["Our DFT code projects the states on free atoms' orbitals, made orthogonal by Löwdin's method, and our own script averages over energy, so counts and shares are approximate.", "A shell's centre is the mean energy of the middle 80% of its filled states, over all its element's atoms, and its marks are the means around their 10% and 90% points. Its count includes its share of the bonds, so a formally empty shell has one too.", "What a shell has below the lowest energy that is counted, as in the 2s bands of N, O and F, is left out, so its count can be short.", "Energies are from the Fermi level, and states are counted down to −12 eV. A shell may have gaps between its marks, so its centre is a mean and needn't be a level. Weight in a distant band can pull a mark far out, and the centre too.", "The U lowers the filled states of the shell that it acts on and raises the empty ones, so these figures depend on its size.", "Densities of states are of both spins, and are converged to about 5%, except beside narrow peaks and in dips. Those at the Fermi level are averaged over about 0.1 eV, so beside a steep edge they take in its tail.", "The rest of the states lies in shells that aren't named, such as most elements' outer s, or in no orbital, as between the atoms. Most metals' empty p shells aren't projected on, so their neighbours' counts and shares take in part of that weight.", "The empty d shell of Sr is projected on for the shares, and not for the counts.", "The d shell of Sr is wide enough to take in part of the neighbours' states, so its weight at the Fermi level can be too high.", "The remaining notes are on the crystal's structure and ground state.", "r²SCAN+U can choose the wrong magnetic order, or give one to a crystal that really has none."], "caution": "The crystal's structure or ground state is in some doubt; see the notes after the results.", "structure": {"cell": {"a": 8.002}, "sites": [["Sr", "2a", 0, 0, 0], ["Mn", "8c", 0.25, 0.25, 0.25], ["F", "24h", 0, 0.2365, 0.2365]], "relaxed_in": "r²SCAN+U (U = 1.7 eV on Mn)", "starting_structure": "a guess, made by putting other elements into another crystal's structure, and relaxing or resizing it with learned potentials"}, "values": {"filled_shells": {"Mn 3d": {"electrons_per_atom": 4.9, "centre_eV": -3.42, "lower_mark_eV": -6.5, "upper_mark_eV": -1.1}, "F 2p": {"electrons_per_atom": 5.7, "centre_eV": -4.87, "lower_mark_eV": -6.6, "upper_mark_eV": -3.3}}, "states_at_the_fermi_level_per_eV_per_atom": 0.17, "mean_states_per_eV_per_atom_in_ranges_from_the_fermi_level": {"−1.5 to 0 eV": 0.16, "−0.3 to 0 eV": 0.16, "0 to 0.3 eV": 0.17, "0 to 1.5 eV": 0.078}, "shares_at_the_fermi_level_percent": {"Mn 3d": 62, "F 2p": 36, "the rest": 3}, "states_at_the_fermi_level_per_eV_per_atom_of_its_element": {"Sr 4d": 0.002, "Mn 3d": 0.45, "F 2p": 0.086}}, "ground_state": {"method": "r²SCAN+U", "program": "our DFT code", "energy_above_hull_meV_per_atom": 20, "magnetic_order": "ferromagnetic", "kind_of_order_is_decided_in_this_method": false}, "notes_on_the_results": {"notes": ["Within 1.5 eV of the Fermi level the density of states, per eV and atom and averaged over about 0.1 eV, is highest (0.23) at the lower end of that range. Within 1.5 eV of the Fermi level it is lowest (0.000) at the upper end of that range.", "The remaining notes are on the crystal's structure and ground state.", "The Mn ions lie on a symmetry axis and, by a rough count from the net moment, may have their d level partly filled, and no run started from a Jahn–Teller distortion that alternates from ion to ion. So r²SCAN+U could have missed a gap that needs such a distortion, or an order of the orbitals or charges.", "The electrons with a U may settle in several states, and this is the lowest that a search found in this cell.", "The ground state's Fermi level lies about 0.7 eV below a gap of about 3.0 eV, with 2 holes between them for every 17 atoms.", "The crystal comes out as a metal with its U, which suits insulators: a U favours moments, and an order of charges or orbitals that would open a gap can be missed."]}, "run_times": {"this_property": ["Our DFT code, r²SCAN+U single point with density of states, 2 runs (17 atoms, 7×7×7 k-mesh, 12×12×12 k-mesh for the density of states, spin-polarised): 36 to 47 s each on 16 vCPUs (Intel Xeon).", "Of these, the runs added for the analysis of the shells (methods run: r²SCAN+U) used 9.6 vCPU-minutes.", "Of these, the runs added for the analysis of the Fermi level (methods run: r²SCAN+U) used 13 vCPU-minutes.", "A calculation may also rest on runs that weren't added for it."]}}